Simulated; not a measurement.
{"formula": "InClF2", "space_group": "P4_2/mnm", "property": "band gap", "method": {"name": "HSE06, without phonons or spin–orbit coupling, but for the values that name the coupling", "program": "dft"}, "structure": {"cell": {"a": 5.134, "c": 10.736}, "sites": [["In", "4e", 0, 0, 0.1726], ["Cl", "4f", 0.2324, 0.2324, 0], ["F", "8j", 0.2132, 0.2132, 0.3035]], "relaxed_in": "r²SCAN", "starting_structure": "a calculated one, made by putting other elements into a structure from the Materials Project or the Crystallography Open Database and relaxing it with the learned potential PET-OMat"}, "values": {"band_gap_eV": 4.29, "gap_type": "indirect", "valence_top_at": "M", "conduction_bottom_at": "Γ", "least_direct_gap_eV": 4.52, "least_direct_gap_at": "Γ", "band_gap_with_spin_orbit_eV": 4.29}, "ground_state": {"method": "r²SCAN", "program": "dft", "energy_above_hull_meV_per_atom": 11, "band_gap_eV": 3.38, "magnetic_order": "none"}, "notes_on_the_results": {"notes": ["Spin–orbit coupling doesn't change the gap in r²SCAN on this structure, and so is taken not to change HSE06's."], "on_the_method": {"known_error": "In our tests on ten ionic halides to which it gave 4 to 6 eV, HSE06 was 1.1 to 2.6 eV narrower than the measured band gap."}}, "run_times": {"this_property": ["HSE06 single point with band energies (16 atoms, 16 k-points, bands at 2 k-points): 13 s on 16 vCPUs (AMD EPYC).", "r²SCAN+SOC single point with band energies (16 atoms, 75 k-points, with a search for the band edges over many further k-points): 10 s on 16 vCPUs (AMD EPYC).", "Together these used 6.1 vCPU-minutes.", "Of these, the runs added for a study of the band edges with spin–orbit coupling (methods run: r²SCAN+SOC) used 2.7 vCPU-minutes.", "A calculation may also rest on runs that weren't added for it."]}}